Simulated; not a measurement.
{"formula": "Ni3Si", "space_group": "P6_3/mmc", "property": "plasma frequency and Fermi velocity", "method": {"name": "r²SCAN", "program": "The DFT code and BoltzTraP2 26.3.1", "known_error": "In our tests on 28 metals, its plasma frequencies missed the measured ones by 13% in the median and were mostly too high, most of all in the magnets Fe and FeSn, at 1.7 and 2.6 times the measured."}, "notes": ["BoltzTraP2 interpolated the bands from 480 irreducible k-points. The sums over the Fermi surface are at 300 K, without spin–orbit coupling. The plasma frequency is Drude's, unscreened. All electrons are taken to have one mean free path λ, which isn't calculated. Correlations that make electrons heavier are left out."], "values": {"plasma_frequency_eV": 4.35, "rms_fermi_velocity_1e5_m_per_s": 3.99, "resistivity_times_mean_free_path_1e-16_ohm_m2": 11.2, "lowest_plasma_frequency_eV": 3.45, "highest_plasma_frequency_eV": 5.73, "resistivity_times_mean_free_path_along_best_axis_1e-16_ohm_m2": 6.29, "resistivity_times_mean_free_path_along_worst_axis_1e-16_ohm_m2": 18.4}, "structure": {"cell": {"a": 4.934, "c": 3.954}, "sites": [["Ni", "6h", 0.8319, 0.6638, 0.25], ["Si", "2c", "1/3", "2/3", 0.25]], "relaxed_in": "r²SCAN", "starting_structure": "a calculated one from the Alexandria database"}, "ground_state": {"method": "r²SCAN", "program": "dft", "energy_above_hull_meV_per_atom": 31, "magnetic_order": "none"}, "notes_on_the_results": {"notes": ["The plasma frequency is 3.45 eV in the ab plane and 5.73 along c, with a root mean square of 4.35. On their own k-mesh, these sums have 0.47 states per eV and atom at the Fermi level.", "The resistivity times λ is 18.4 × 10⁻¹⁶ Ω m² in the ab plane and 6.29 along c, with a harmonic mean of 11.2.", "The remaining notes are on the crystal's structure and ground state.", "The crystal lies 31 meV per atom above another structure of this formula, one from the Materials Project in space group Pm-3m."]}, "run_times": {"this_property": ["r²SCAN single point with band energies, 2 runs (8 atoms, 640 k-points): 11 s (bands at 98 k-points) and 19 s (bands at 189 k-points) on 4 vCPUs (AMD EPYC).", "r²SCAN single point with band energies, 3 runs (8 atoms, 640 k-points): from 9 s to 10 s (both of those: bands at 320 k-points) on 16 vCPUs (AMD EPYC), summing to 29 s.", "BoltzTraP2, band interpolation and Boltzmann transport, 3 runs (8 atoms, 8 bands): from 6 s (98 irreducible k-points) to 8 s (480 irreducible k-points) on 4 vCPUs, summing to 21 s.", "Together these used 11 vCPU-minutes."]}}